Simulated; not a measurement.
{"formula": "Tl5Nb2S4Cl9", "space_group": "Immm", "property": "effective masses", "method": {"name": "r²SCAN+rVV10 without spin–orbit coupling or phonons, as the bare bands' conductivity masses, averaged over each edge's carriers at 300 K", "program": "The DFT code and BoltzTraP2 26.3.1", "known_error": "In our tests against HSE06 with spin–orbit coupling, r²SCAN's mean masses were 8% off for the electrons of 12 semiconductors and 13% off for the holes of nine, which were mostly too light."}, "notes": ["A carrier's mass is the harmonic mean over directions.", "The distance to the next band is the least at one k-point, among the states within 0.1 eV of the edge.", "Spin–orbit coupling on its heavy atoms can change the masses markedly.", "Values are capped at 50 mₑ. A heavier mass is only rough, and the interpolation's noise can make it far too light.", "Coordinates of k are in the reciprocal axes of the conventional cell.", "The remaining notes are on the crystal's structure and ground state.", "The gap in r²SCAN+rVV10 is typically 20 to 30% too narrow, by our tests."], "structure": {"cell": {"a": 6.939, "b": 9.411, "c": 15.686}, "sites": [["Tl", "2a", 0, 0, 0], ["Tl", "8l", 0, 0.2834, 0.3343], ["Nb", "4j", 0.5, 0, 0.4079], ["S", "8n", 0.2558, 0.3932, 0], ["Cl", "2b", 0, 0.5, 0.5], ["Cl", "8l", 0, 0.2343, 0.1379], ["Cl", "8m", 0.2525, 0, 0.2891]], "relaxed_in": "r²SCAN+rVV10", "starting_structure": "a calculated one from the Materials Project"}, "values": {"electron_mass_mₑ": 2.1, "electron_masses_by_direction_mₑ": {"along a": 1.1, "along b": 1.8, "along c": "over 50"}, "electron_density_of_states_mass_mₑ": 3.6, "effective_density_of_conduction_states_at_300_K_per_cm3": 1.7e+20, "conduction_bottom_at": "zone-boundary point k = (0.5, 0.5, 0.5)", "distance_to_the_next_conduction_band_eV": 0.34, "hole_mass_mₑ": 2.3, "hole_masses_by_direction_mₑ": {"along a": 0.83, "along c": 17, "along b": 43}, "hole_density_of_states_mass_mₑ": 6.7, "effective_density_of_valence_states_at_300_K_per_cm3": 4.3e+20, "valence_top_at": "near k = (0.55, 0, 0)", "distance_to_the_next_valence_band_eV": 0.93}, "ground_state": {"method": "r²SCAN+rVV10", "program": "dft", "energy_above_hull_meV_per_atom": 0, "magnetic_order": "none"}, "notes_on_the_results": {"notes": ["The conduction band comes within 0.02 eV of its bottom at the zone-boundary point k = (0.5, 0.5, 0) too.", "Electrons, whose edge lies at the zone-boundary point k = (0.5, 0.5, 0.5): 1.09 mₑ along a, 1.84 along b and 4700 along c, with a harmonic mean of 2.05. Their band comes within 0.02 eV of that edge at the zone-boundary point k = (0.5, 0.5, 0), where the gap counts as direct. Their density-of-states mass, with all bands and valleys, is 3.59 mₑ. At the edge's own wavevector, the next band lies 0.52 eV higher. Among the states within 0.1 eV of the edge, that vertical distance falls to about 0.34 eV.", "The valence band comes within 0.02 eV of its top at the zone-boundary point k = (0.5, 0.5, 0) too."]}, "run_times": {"this_property": ["r²SCAN+rVV10 single point with band energies, 5 runs (20 atoms, 24 k-points): from 10 s (bands at 26 k-points) to 43 s (bands at 251 k-points) on 16 vCPUs (AMD EPYC), summing to 2.4 min.", "r²SCAN+rVV10 single point with band energies (20 atoms, 24 k-points, bands at 1 k-point): 17 s on 4 vCPUs (AMD EPYC).", "BoltzTraP2, band interpolation and Boltzmann transport (20 atoms, 3 bands, 405 irreducible k-points): 4 s on 4 vCPUs (AMD EPYC).", "Together these used 40 vCPU-minutes."]}}